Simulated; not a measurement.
{"formula": "MgNb2O6", "space_group": "P4_2/mnm", "property": "pair of antisites", "of": {"defect": "Mg and Nb on each other's sites", "charge": 0}, "method": {"name": "r²SCAN supercell, relaxed in a fixed cell", "program": "dft", "known_error": "It wasn't checked against measurement; in our tests larger cells changed it by up to 0.52 eV, and may change it by more where the two atoms aren't neighbours or leave their sites."}, "notes": ["Only the neutral defect was calculated, though in a crystal with a gap a charged one may cost less.", "The remaining notes are on the crystal's structure and ground state.", "The gap in r²SCAN is typically 20 to 30% too narrow, by our tests."], "structure": {"cell": {"a": 4.728, "c": 9.184}, "sites": [["Mg", "2a", 0, 0, 0], ["Nb", "4e", 0, 0, 0.3322], ["O", "4f", 0.3107, 0.3107, 0], ["O", "8j", 0.298, 0.298, 0.3247]], "relaxed_in": "r²SCAN", "starting_structure": "a guess, made by putting other elements into another crystal's structure, and relaxing or resizing it with learned potentials"}, "values": {"energy_to_exchange_two_nearby_atoms_eV": null}, "ground_state": {"method": "r²SCAN", "program": "dft", "energy_above_hull_meV_per_atom": 36, "magnetic_order": "none"}, "notes_on_the_results": {"notes": ["Its energy isn't settled. The crystal itself has a lower form, into which the defect lets it relax. With both atoms back on their own sites, the supercell of 90 atoms relaxes to 8 meV per atom under the crystal, or 0.70 eV in all. There Nb has moved furthest, by 0.22 Å, and to within 0.1 Å the space group is P2_1/c. In a supercell of 90 atoms that repeats every 10.3 Å, the calculation gave 0.62 eV for the exchange of Mg–Nb (3.05 Å). The swap is set against the supercell relaxed without it, which lies 0.70 eV under the undistorted crystal. A lone swap's energy in this crystal may be very different, so nothing here counts as a value. A learned potential (PET-OMat) finds the crystal itself ready to distort, as DFT does, so DFT started from the undistorted crystal. Other minima weren't looked for, and one may be lower.", "The remaining notes are on the crystal's structure and ground state.", "The crystal lies 36 meV per atom above another structure of this formula, a measured one (COD 9012222) in space group Pbcn."]}, "run_times": {"this_property": ["The learned potential PET-OMat, relaxations of a supercell with an antisite pair (90 atoms, 1 defect position): 47 s on 16 vCPUs (Intel Xeon).", "r²SCAN relaxation in a fixed cell, 2 runs (90 atoms, 8 k-points, 8 steps): 57 to 78 s each on 16 vCPUs (Intel Xeon).", "r²SCAN single point, 4 runs (90 atoms): from 44 s (8 k-points, spin-polarised) to 69 s (18 k-points) on 16 vCPUs, summing to 3.8 min.", "r²SCAN single point, 2 runs (18 atoms): 11 s (40 k-points) and 17 s (90 k-points) on 4 vCPUs (Intel Xeon).", "Together these used 1.8 vCPU-hours.", "Its runs, timed or not, include those on the perfect crystal."]}}